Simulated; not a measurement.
{"formula": "Zr9Mo4S", "space_group": "P6_3/mmc", "property": "Bader charges", "method": {"name": "r²SCAN, with Bader's analysis of the density", "program": "our DFT code", "known_error": "In our tests on over 100 crystals, our DFT code's and VASP's mean charges of an element differed by 0.01 e in the median, and by about 0.3 e at most, in perchlorates, where our DFT code's match a calculation with all the electrons."}, "notes": ["Sites are numbered by element in the order of the structure's list, and are given only where an element's atoms differ by 0.05 e or more.", "A Bader charge is not an oxidation state: in a salt it's usually smaller, and in an alloy it also counts how the atoms share the space.", "Our own script averages the atoms' charges, and gives any maximum of the density on a bond between two like atoms of a non-metal or metalloid to those atoms.", "Electrons between the atoms, as in an electride, count as an atom's unless the density has a maximum there."], "values": {"mean_charges_e": {"Zr": 0.78, "Mo": -1.32, "S": -1.73}, "charges_of_unlike_sites_e": {"Zr1": 0.51, "Zr2": 0.91, "Mo1": -0.76, "Mo2": -1.5}, "mean_basin_volumes_Å3": {"Zr": 19.1, "Mo": 22.7, "S": 22.2}}, "structure": {"cell": {"a": 8.747, "c": 8.616}, "sites": [["Zr", "6h", 0.5403, 0.0806, 0.25], ["Zr", "12k", 0.1972, 0.3944, 0.0485], ["Mo", "2a", 0, 0, 0], ["Mo", "6h", 0.8918, 0.7836, 0.25], ["S", "2c", "1/3", "2/3", 0.25]], "relaxed_in": "r²SCAN", "starting_structure": "a calculated one from the Materials Project"}, "ground_state": {"method": "r²SCAN", "program": "our DFT code", "energy_above_hull_meV_per_atom": 26, "magnetic_order": "none"}, "run_times": {"this_property": ["Our DFT code, r²SCAN single point with Bader charges (28 atoms, 6×6×6 k-mesh): 50 s on 16 vCPUs (Intel Xeon)."]}}